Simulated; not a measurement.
{"formula": "BiMgF5", "space_group": "C2/c", "property": "orbital make-up of the electronic states", "method": {"name": "r²SCAN, with Löwdin's projections of the states", "program": "our DFT code", "known_error": "In our tests on 61 crystals, our DFT code and VASP agreed within 0.05 eV on a centre and 1 point on a share nine times in ten, but another choice of orbitals often changes a share by 10 to 60% of itself, and typically moves a centre by 0.1 eV, or by 0.3 for an early metal's d and 0.7 for a metal's p."}, "notes": ["Our DFT code projects the states on free atoms' orbitals, made orthogonal by Löwdin's method, and our own script averages over energy, so counts and shares are approximate.", "A shell's centre is the mean energy of the middle 80% of its filled states, over all its element's atoms, and its marks are the means around their 10% and 90% points. Its count includes its share of the bonds, so a formally empty shell has one too.", "What a shell has below the lowest energy that is counted, as in the 2s bands of N, O and F, is left out, so its count can be short.", "Energies are from the valence-band top, and states are counted down to −12 eV, or −17 for Bi 6s. A shell may have gaps between its marks, so its centre is a mean and needn't be a level. Weight in a distant band can pull a mark far out, and the centre too.", "The shares of the highest filled and the lowest empty state are means over any states that are degenerate with them. Those within 0.3 eV can differ, since a flatter band nearby can outweigh that state.", "The rest of the states lies in shells that aren't named, such as most elements' outer s, or in no orbital, as between the atoms. Most metals' empty p shells aren't projected on, so their neighbours' counts and shares take in part of that weight.", "These states are calculated without spin–orbit coupling, which would split Bi 6p.", "The remaining notes are on the crystal's structure and ground state.", "Without spin–orbit coupling, the gap in r²SCAN of a compound of Pb, Bi or Po can be far wider than the real one, as it is in PbTe and Bi₂Te₃.", "With spin–orbit coupling a gap in r²SCAN is usually too narrow, so it needn't be nearer the real one than the gap without."], "caution": "The crystal's structure or ground state is in some doubt; see the notes after the results.", "values": {"filled_shells": {"Bi 6s": {"electrons_per_atom": 1.9, "centre_eV": -6.81, "lower_mark_eV": -9.0, "upper_mark_eV": -0.2}, "Bi 6p": {"electrons_per_atom": 0.9, "centre_eV": -3.98, "lower_mark_eV": -4.6, "upper_mark_eV": -2.6}, "F 2p": {"electrons_per_atom": 5.7, "centre_eV": -2.52, "lower_mark_eV": -4.3, "upper_mark_eV": -1.2}}, "shares_within_0.3_eV_of_the_valence_band_top_percent": {"F 2p": 72, "Bi 6s": 26, "the rest": 2}, "shares_within_0.3_eV_of_the_conduction_band_bottom_percent": {"Bi 6p": 74, "F 2p": 11, "the rest": 15}, "shares_of_the_highest_filled_state_percent": {"F 2p": 71, "Bi 6s": 27, "the rest": 1}, "shares_of_the_lowest_empty_state_percent": {"Bi 6p": 71, "F 2p": 9, "Bi 6s": 1, "the rest": 19}}, "structure": {"cell": {"a": 9.099, "b": 6.634, "c": 7.668, "beta": 114.81}, "sites": [["Bi", "4e", 0, 0.4455, 0.25], ["Mg", "4a", 0, 0, 0], ["F", "4e", 0, 0.0831, 0.25], ["F", "8f", 0.002, 0.3018, 0.9577], ["F", "8f", 0.2353, 0.006, 0.6182]], "relaxed_in": "r²SCAN", "starting_structure": "a calculated one from the Alexandria database"}, "ground_state": {"method": "r²SCAN", "program": "our DFT code", "energy_above_hull_meV_per_atom": 61, "magnetic_order": "none"}, "notes_on_the_results": {"notes": ["The remaining notes are on the crystal's structure and ground state.", "Learned potentials relaxed some other structures of this formula and put them higher, and DFT didn't calculate them, so one may still be lower."]}, "run_times": {"this_property": ["Our DFT code, r²SCAN single point with density of states (14 atoms, 100 k-points, 968-point k-mesh for the density of states): 25 s on 16 vCPUs (AMD EPYC)."]}}